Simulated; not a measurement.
{"property": "binding energies and charge levels of a defect pair", "host": "cubic BN", "formula": "BN", "space_group": "F-43m", "defect": "C on a site of N next to an interstitial H", "symbol": "C_N–H_i", "method": "The defects' values and the gaps are calculated by DFT, and not measured. The main ones are the hybrid HSE06's, with PBE0's and r²SCAN's beside them where those were obtained. The program is the DFT code, a plane-wave PAW code, at 420 eV, with one mean-value k-point in each supercell. In every functional the cell is held at r²SCAN's lattice, and the host's sites and the distances between them are r²SCAN's. At each charge r²SCAN relaxed many starts in the small cell (sites, bonds made or broken, spins and random moves), and the best of those in the main cell. HSE06 then relaxed the best few at the charges that might be stable, with further starts where a carrier might settle on one atom. PBE0, whose gap is wider, relaxed HSE06's lowest states again. Charged cells have Kumagai and Oba's correction (Phys. Rev. B 89, 195205), by our own code, with the static permittivity. Band edges are the perfect crystal's in the same functional, a hybrid's from a coarse mesh plus r²SCAN's change to a fine one, and they aren't shifted to the measured gap. As a check of the size, r²SCAN's lowest structures were relaxed again in the large cell. There is no spin–orbit coupling, dispersion term or vibrational energy. Each run's spin is collinear and fixed. Open shells with no net spin were tried only on dangling bonds in a covalent crystal, or where some moments had turned over by themselves. Holes on separate anions were mostly tried only with parallel spins, so their net spin is undecided.", "known_error": "Against 60 measured levels of pairs, most of them in Si and none a deep one in an oxide, this method's HSE06 missed by 0.09 eV on average and by at most 0.42, so close levels or spins may be in the wrong order, and 14 of the 60 came out metastable or at or beyond a band's edge. Against 18 measured binding energies HSE06 missed by 0.21 eV on average and by at most 0.74, nearly always binding too strongly. Other functionals' values weren't checked against measurements. Levels in wide-gap oxides and nitrides are probably less sure, since they move with the share of exact exchange. The large cell moved about 95% of r²SCAN's levels and bindings by 0.09 eV or less, though it tends to move a layered host's further. Searching 61 defects again, with three times the random moves, found a lower state in HSE06 for 5 of them, by 0.2 to 0.5 eV, and at 7 of 183 stable charges.", "definitions": "The two parts are nearest neighbours of their kinds of site, and an interstitial lies beside its partner or on an atom beside it. A binding energy is the separate parts' energy less the pair's, so it's positive where they attract. At a fixed charge the parts share it in the cheapest way that their counted states allow, which may leave a hole (h⁺) or an electron (e⁻) to the crystal. At a given Fermi level each has its own stable charge, and electrons come and go at that level. A neutral defect is the lowest of its neutral state and its charged ones with their carriers given to the crystal, at the band's edge or self-trapped. Each charge has the lowest sites, shape and spin that were found for it, so a level may join states on unlike sites. Levels are thermodynamic. Stable charges, structures and unlabelled values are HSE06's. A level at or just beyond an edge is of a localised state, and may lie inside the real gap, above all where HSE06's is too narrow. Another functional's values are for the same charges, from its own valence band, and may lie outside its own gap. They're left out where no such state was obtained in it, or its lowest isn't counted. A state isn't counted if a carrier has over 30% of its weight spread on the far half of the atoms, so shallow, hydrogen-like levels are missing, and such a donor or acceptor shows as charged across the gap. Nor is one in which the host breaks down at an extreme charge, by joining its anions with more holes than the parts bring or by further atoms leaving their sites, though most that have a milder charge's shape do count, as do most pairs with v_O at +2. Such states weren't searched in full. A state's energy is its cell's less the perfect cell's, with its electrons exchanged at the valence band's top and no reservoir for its atoms. Its nearest atoms are in Å from its middle. An atom's moment is the spin in its share of the cell, which can be a neighbour's dangling bond's. A small v is a vacancy.", "notes_with_values_in_HSE06_unless_they_name_another_method": [], "band_gap_eV": {"HSE06": 5.79, "PBE0": 6.56, "r2SCAN": 5.0}, "binding_energies": {"at_fixed_charge": [{"reaction": "C_N(-1) + H_i(+1) → C_N–H_i(0)", "binding_eV": {"HSE06": 2.3, "PBE0": 2.3, "r2SCAN": 2.24, "r2SCAN_in_the_large_cell": 2.24}}, {"reaction": "C_N(-1) + H_i(-1) → C_N–H_i(-2)", "binding_eV": {"HSE06": -0.6, "PBE0": -0.6, "r2SCAN": -0.59, "r2SCAN_in_the_large_cell": -0.6}}], "by_fermi_level_in_HSE06": [{"fermi_level": "the valence band's top", "reaction": "C_N(+1) + H_i(+1) + 2 e⁻ → C_N–H_i(0)", "binding_eV": {"HSE06": 0.99}}, {"fermi_level": "mid-gap", "reaction": "C_N(-1) + H_i(+1) → C_N–H_i(0)", "binding_eV": {"HSE06": 2.3}}, {"fermi_level": "the conduction band's bottom", "reaction": "C_N(-1) + H_i(-1) → C_N–H_i(-2)", "binding_eV": {"HSE06": -0.6}}], "between_neutral_defects_in_HSE06": {"binding_eV": {"HSE06": 5.22}, "with_their_carriers_in_the_crystal": []}}, "stable_charges_in_HSE06": [0, -2], "charge_transition_levels": [{"transition": "(0/-2)", "above_valence_band_eV": {"HSE06": 5.4, "PBE0": 5.78, "r2SCAN": 4.75, "r2SCAN_in_the_large_cell": 4.76}, "below_conduction_band_in_HSE06_eV": 0.4}], "levels_of_metastable_charges_between": [{"transition": "(-1/-2)", "above_valence_band_eV": {"HSE06": 4.77, "r2SCAN": 4.23}, "below_conduction_band_in_HSE06_eV": 1.02}], "parts_alone": {"C_N": {"stable_charges_in_HSE06": [1, 0, -1], "charge_transition_levels": [{"transition": "(+1/0)", "above_valence_band_eV": {"HSE06": 0.31, "PBE0": 0.67, "r2SCAN": -0.09, "r2SCAN_in_the_large_cell": -0.11}, "below_conduction_band_in_HSE06_eV": 5.48}, {"transition": "(0/-1)", "above_valence_band_eV": {"HSE06": 1.0, "PBE0": 1.36, "r2SCAN": 0.59, "r2SCAN_in_the_large_cell": 0.58}, "below_conduction_band_in_HSE06_eV": 4.79}]}, "H_i": {"stable_charges_in_HSE06": [1, 0, -1], "charge_transition_levels": [{"transition": "(+1/0)", "above_valence_band_eV": {"HSE06": 3.92, "PBE0": 4.31, "r2SCAN": 3.25, "r2SCAN_in_the_large_cell": 3.24}, "below_conduction_band_in_HSE06_eV": 1.87}, {"transition": "(0/-1)", "above_valence_band_eV": {"HSE06": 3.96, "PBE0": 4.35, "r2SCAN": 3.43, "r2SCAN_in_the_large_cell": 3.45}, "below_conduction_band_in_HSE06_eV": 1.83}]}}, "states": [{"method": "HSE06", "charge": 1, "stable_for_fermi_levels_eV": null, "net_spin_μB": 1, "structure": "One H lies between the sites, with 1 C at 1.08 Å and 2 B at 1.45 Å. One C lies on a 4-fold site of N, with 1 H at 1.08 Å and 4 B at 1.55 to 1.83 Å. Those two atoms are 1.08 Å apart. Its largest moments, in μB, are 0.30 on C.", "energy_eV": {"HSE06": 122.079}, "of_which_Kumagai_Oba_correction_eV": 0.247}, {"method": "HSE06", "charge": 0, "stable_for_fermi_levels_eV": [0.0, 5.4], "net_spin_μB": 0, "structure": "One H lies between the sites, with 1 C at 1.07 Å and 2 B at 1.41 Å. One C lies on a 4-fold site of N, with 1 H at 1.07 Å and 4 B at 1.57 to 1.69 Å. Those two atoms are 1.07 Å apart.", "energy_eV": {"HSE06": 121.977}, "of_which_Kumagai_Oba_correction_eV": 0, "nearest_atoms": ["H -0.53 -0.05 0.05", "C 0.53 0.05 -0.05", "B -0.42 1.05 0.93", "B -0.42 -0.93 -1.05", "B 1.40 -0.87 0.87", "B 1.39 0.98 -0.98", "N -1.33 0.07 1.78", "N -1.33 -1.78 -0.07", "B -2.23 -0.85 0.85", "N -1.32 1.88 -0.04", "N -1.32 0.04 -1.88"]}, {"method": "HSE06", "charge": -1, "stable_for_fermi_levels_eV": null, "net_spin_μB": 1, "structure": "One C lies on a 4-fold site of N, with 4 B at 1.53 to 1.55 Å and 1 H at 1.89 Å. One H lies between the sites, with 1 N at 1.04 Å. Those two atoms are 1.89 Å apart. Of the host's other atoms, these have drawn apart: B–N from 1.56 to 2.38 Å. Its largest moments, in μB, are 0.38 on B and 0.10 on H.", "energy_eV": {"HSE06": 127.997}, "of_which_Kumagai_Oba_correction_eV": 0.239}, {"method": "HSE06", "charge": -2, "stable_for_fermi_levels_eV": [5.4, 5.79], "net_spin_μB": 0, "structure": "One H lies between the sites, with 1 B at 1.16 Å. One C lies on a 4-fold site of N, with 4 B at 1.54 to 1.58 Å and 1 H at 1.87 Å. Those two atoms are 1.87 Å apart. Of the host's other atoms, these have drawn apart: N–B from 1.56 to 2.06 Å.", "energy_eV": {"HSE06": 132.77}, "of_which_Kumagai_Oba_correction_eV": 0.961, "nearest_atoms": ["H 0.00 0.94 0.00", "C 0.00 -0.94 0.00", "B -0.67 1.59 -0.67", "B 0.87 1.79 0.87", "B 0.89 -1.81 0.89", "B -0.90 -1.80 -0.90", "B 0.91 -0.03 -0.92", "B -0.92 -0.03 0.91", "N 1.86 0.91 -0.01", "N -0.01 0.91 1.86", "N 0.02 2.81 0.02", "N 0.03 0.89 -1.88", "N -1.88 0.89 0.03"], "next_state_found": {"method": "HSE06", "higher_by_eV": {"HSE06": 0.33}, "net_spin_μB": 0, "structure": "One C lies on a 4-fold site of N, with 4 B at 1.53 to 1.56 Å and 1 H at 1.90 Å. One H lies between the sites, with 1 B at 1.19 Å. Those two atoms are 1.90 Å apart. Of the host's other atoms, these have drawn apart: N–B from 1.56 to 2.06 Å."}}], "search": {"charges_tried": [-4, -3, -2, -1, 0, 1, 2], "r2SCAN_relaxations_in_the_small_cell": 344, "r2SCAN_relaxations_in_the_main_cell": 33, "HSE06_relaxations": 9}, "host_crystal": {"lattice": "relaxed in r²SCAN", "primitive_cell_Å": ["1.8048 -1.8048 0.0000", "-1.8048 0.0000 -1.8048", "1.8048 1.8048 0.0000"], "atoms_Å": ["B 0.0000 0.0000 0.0000", "N 0.9024 -0.9024 -0.9024"], "static_permittivity_in_r2SCAN_xx_yy_zz": [6.9, 6.9, 6.9], "supercells": {"small": {"atoms": 96, "nearest_image_Å": 8.8}, "main": {"atoms": 216, "nearest_image_Å": 10.8, "matrix": [[-3, 0, 3], [-3, 0, -3], [-3, -6, -3]], "k_point": [0.23, -0.23, -0.25]}, "large": {"atoms": 512, "nearest_image_Å": 14.4}}}, "run_times": ["search of many r²SCAN relaxations, four at a time, in the small cell, 11 runs (96 to 97 atoms): 297 to 744 s each on 16 vCPUs (AMD EPYC).", "r²SCAN relaxation, in the main cell, 34 runs: 24 to 157 s each on 8 vCPUs (AMD EPYC, Intel Xeon).", "HSE06 band edges, in the primitive cell (2 atoms): 5 s on 32 vCPUs (AMD EPYC).", "r²SCAN band edges, in the primitive cell, 2 runs (2 atoms): 6 to 28 s each on 32 vCPUs (AMD EPYC).", "HSE06 relaxation, in the main cell, 10 runs: 4 to 13 s each on one H100.", "r²SCAN relaxation, in the large cell, 4 runs: 4 to 8 s each on one H100.", "PBE0 relaxation, in the main cell, 4 runs: 4 to 10 s each on one H100.", "PBE0 band edges, in the primitive cell (2 atoms): 5 s on 32 vCPUs (AMD EPYC)."]}